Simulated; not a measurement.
{"formula": "Y2HfCu4Ge4", "space_group": "Immm", "property": "orbital make-up of the electronic states", "method": {"name": "r²SCAN, with Löwdin's projections of the states", "program": "our DFT code", "known_error": "In our tests on 61 crystals, our DFT code and VASP agreed within 0.05 eV on a centre and 1 point on a share nine times in ten, but another choice of orbitals often changes a share by 10 to 60% of itself, and typically moves a centre by 0.1 eV, or by 0.3 for an early metal's d and 0.7 for a metal's p."}, "notes": ["Our DFT code projects the states on free atoms' orbitals, made orthogonal by Löwdin's method, and our own script averages over energy, so counts and shares are approximate.", "A shell's centre is the mean energy of the middle 80% of its filled states, over all its element's atoms, and its marks are the means around their 10% and 90% points. Its count includes its share of the bonds, so a formally empty shell has one too.", "Energies are from the Fermi level, and states are counted down to −12 eV, or −17 for Y 4d, Hf 5d, Ge 4s and Ge 4p. A shell may have gaps between its marks, so its centre is a mean and needn't be a level. Weight in a distant band can pull a mark far out, and the centre too.", "Densities of states are of both spins, and are converged to about 5%, except beside narrow peaks and in dips. Those at the Fermi level are averaged over about 0.1 eV, so beside a steep edge they take in its tail.", "The rest of the states lies in shells that aren't named, such as most elements' outer s, or in no orbital, as between the atoms. Most metals' empty p shells aren't projected on, so their neighbours' counts and shares take in part of that weight.", "The d shell of Y is wide enough to take in part of the neighbours' states, so its weight in the filled states and at the Fermi level can be too high.", "These states are calculated without spin–orbit coupling, which would split Hf 5d."], "values": {"filled_shells": {"Y 4d": {"electrons_per_atom": 2.3, "centre_eV": -3.1, "lower_mark_eV": -8.4, "upper_mark_eV": -0.7}, "Hf 5d": {"electrons_per_atom": 3.0, "centre_eV": -2.65, "lower_mark_eV": -7.4, "upper_mark_eV": -0.6}, "Cu 3d": {"electrons_per_atom": 9.7, "centre_eV": -3.66, "lower_mark_eV": -4.7, "upper_mark_eV": -2.4}, "Ge 4s": {"electrons_per_atom": 1.4, "centre_eV": -9.4, "lower_mark_eV": -10.8, "upper_mark_eV": -4.6}, "Ge 4p": {"electrons_per_atom": 3.3, "centre_eV": -3.42, "lower_mark_eV": -6.1, "upper_mark_eV": -1.2}}, "states_at_the_fermi_level_per_eV_per_atom": 0.25, "mean_states_per_eV_per_atom_in_ranges_from_the_fermi_level": {"−1.5 to 0 eV": 0.35, "−0.3 to 0 eV": 0.2, "0 to 0.3 eV": 0.27, "0 to 1.5 eV": 0.33}, "shares_at_the_fermi_level_percent": {"Ge 4p": 28, "Hf 5d": 25, "Y 4d": 25, "Cu 3d": 11, "Ge 4s": 2, "the rest": 9}, "states_at_the_fermi_level_per_eV_per_atom_of_its_element": {"Y 4d": 0.35, "Hf 5d": 0.71, "Cu 3d": 0.078, "Ge 4s": 0.016, "Ge 4p": 0.19}}, "structure": {"cell": {"a": 4.159, "b": 6.495, "c": 13.62}, "sites": [["Y", "4i", 0, 0, 0.3707], ["Hf", "2b", 0, 0.5, 0.5], ["Cu", "8l", 0, 0.1896, 0.17], ["Ge", "4g", 0, 0.2947, 0], ["Ge", "4j", 0.5, 0, 0.2122]], "relaxed_in": "r²SCAN", "starting_structure": "a calculated one, made by putting other elements into a structure from the Materials Project or the Crystallography Open Database and relaxing it with the learned potential PET-OMat"}, "ground_state": {"method": "r²SCAN", "program": "our DFT code", "energy_above_hull_meV_per_atom": 34, "magnetic_order": "none"}, "notes_on_the_results": {"notes": ["Within 1.5 eV of the Fermi level the density of states, per eV and atom and averaged over about 0.1 eV, is highest (0.64) at the lower end of that range. Within 1.5 eV of the Fermi level it is lowest (0.19) at −0.25 eV."]}, "run_times": {"this_property": ["Our DFT code, r²SCAN single point with density of states (11 atoms, 9×9×9 k-mesh, 17×17×17 k-mesh for the density of states): 83 s on 16 vCPUs (AMD EPYC)."]}}